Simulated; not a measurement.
{"formula": "AuRu2O3F6", "space_group": "Cm", "property": "electronic permittivity and Born charges", "method": {"name": "HSE06 perturbation theory, with the ions held, on the structure from r²SCAN, in its magnetic order", "program": "dft", "known_error": "In our tests of HSE06 on 15 magnetic insulators, beside four in which it gave no value or didn't finish, the electronic permittivity was typically 6% from the measured one, and no crystal's mean error was much over 10%, except in two compounds of Eu, whose values were 20 and 51% too high, but no tested crystal had a moment on a 4d or 5d metal."}, "notes": ["The indices and the reflectance, at normal incidence, hold well below the gap and above the vibrations, and the polarisability is by Clausius and Mossotti's relation. A single permittivity is a mean over directions, and the single index and the reflectance follow from the mean electronic permittivity. The principal indices are listed lowest first, and the birefringence is their spread.", "Tensors have x along a and y in the plane of a and b, and a Born tensor is that of the atom at its site's listed position, with a row for each direction of the field. An element's sites are numbered in the structure's order.", "The values leave out spin–orbit coupling.", "The remaining notes are on the crystal's structure and ground state.", "The magnetic orders were compared without spin–orbit coupling, which is strong on Ru, and can change which is lowest.", "r²SCAN can choose the wrong magnetic order, or give one to a crystal that really has none."], "caution": "Some of these results are doubtful; see the notes after them.", "values": {"electronic_permittivity": 6.94, "refractive_index": 2.63, "principal_refractive_indices": [2.03, 2.73, 3.04], "birefringence": 1.01, "reflectance_below_the_gap": 0.202, "electronic_polarisability_Å3_per_formula_unit": 27.7, "electronic_permittivity_tensor": [[7.44, 0, -0.24], [0, 9.24, 0], [-0.24, 0, 4.14]], "born_charges_e": [{"site": "Au", "mean": 2.65, "tensor": [[1.06, 0, -0.36], [0, 3.16, 0], [-0.8, 0, 3.73]]}, {"site": "Ru1", "mean": 7.77, "tensor": [[8.58, 0, -2.12], [0, 10.38, 0], [0.7, 0, 4.35]]}, {"site": "Ru2", "mean": 8.41, "tensor": [[9.03, 0, 1.78], [0, 11.32, 0], [0.02, 0, 4.89]]}, {"site": "O1", "mean": -3.41, "tensor": [[-8.01, 0, 3.4], [0, -0.98, 0], [1.02, 0, -1.23]]}, {"site": "O2", "mean": -3.77, "tensor": [[-2.41, 3.51, -1.76], [3.7, -7.78, 4.51], [-0.5, 0.88, -1.12]]}, {"site": "F1", "mean": -1.26, "tensor": [[-1.41, 0, 0.93], [0, -0.69, 0], [0.74, 0, -1.68]]}, {"site": "F2", "mean": -1.17, "tensor": [[-2.0, 0, 0.31], [0, -0.72, 0], [0.69, 0, -0.78]]}, {"site": "F3", "mean": -1.3, "tensor": [[-0.77, -0.37, -0.09], [-0.5, -1.68, -0.85], [-0.47, -1.21, -1.46]]}, {"site": "F4", "mean": -1.43, "tensor": [[-0.44, 0.16, -0.12], [0.12, -1.79, 1.2], [-0.21, 1.5, -2.05]]}]}, "structure": {"cell": {"a": 9.005, "b": 5.48, "c": 7.48, "beta": 109.15}, "sites": [["Au", "2a", 0, 0, 0], ["Ru", "2a", 0.3281, 0, 0.6588], ["Ru", "2a", 0.5997, 0, 0.4031], ["O", "2a", 0.4209, 0, 0.473], ["O", "4b", 0.1919, 0.25, 0.5664], ["F", "2a", 0.2821, 0, 0.888], ["F", "2a", 0.7653, 0, 0.303], ["F", "4b", 0.4957, 0.2395, 0.7939], ["F", "4b", 0.4966, 0.2423, 0.205]], "relaxed_in": "r²SCAN", "starting_structure": "a calculated one from the Alexandria database"}, "ground_state": {"method": "r²SCAN", "program": "dft", "energy_above_hull_meV_per_atom": 56, "magnetic_order": "ferrimagnetic"}, "notes_on_the_results": {"notes": ["For one entry of the Born tensor of the site O1, r²SCAN gives −5.59 e and HSE06 gives −8.01 e. So large a difference is rare in our runs, and either calculation's Born charges may be far off, as may any figure that rests on them.", "Where the gap without exact exchange is narrow or closed, as it is here, HSE06's electronic permittivity can be far off.", "The structure's stability wasn't tested in HSE06. In r²SCAN a vibration at Γ is imaginary, at 32i cm⁻¹.", "The remaining notes are on the crystal's structure and ground state.", "The crystal's relaxation began in space group C2/m with 12 atoms in the primitive cell, and didn't keep that symmetry.", "Without a U, the gap in r²SCAN of a compound with moments on an open d shell can be several times too narrow."]}, "run_times": {"this_property": ["HSE06 single point (12 atoms, 48 k-points, spin-polarised): 59 s on 16 vCPUs (Intel Xeon).", "HSE06 DFPT permittivity and Born charges with their ground state (12 atoms, 48 k-points, further k-points of its own for the field's response, spin-polarised): 7.0 min on 32 vCPUs (Intel Xeon).", "Together these used 4.0 vCPU-hours."]}}